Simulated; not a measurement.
{"material": "amorphous Si₆₆N₂₆C₈ at 2.588 g/cm³", "nominal_atomic_percent": {"C": 8.0, "N": 26.0, "Si": 66.0}, "how_its_cells_were_made": "Learned potentials (NEPs) cooled 6 melts of about 100 atoms (starting temperature 3300 to 4100 K) at 7.5 to 35 K/ps, at the stated density. Of several coolings of each, the amorphous one of lowest energy was annealed by the learned potential PET-MAD. The amorphous ones were 5 from NEP89 and 1 from the NEP fitted to PBEsol. VASP, in r²SCAN+rVV10 without spin, then relaxed each glass's atoms at 0 K. Springs hindered gas molecules from forming while it was hot. The density is an input. So fast a quench leaves far more dangling bonds than a real film has, and the composition may really crystallise or unmix.", "cell": "Number 5 of 6. One cell's values scatter about the glass's.", "atoms_in_the_cell": {"C": 8, "N": 26, "Si": 66}, "structure": {"method": "A learned potential's quench, last relaxed in r²SCAN+rVV10 by our DFT code.", "cubic_cell_side_angstrom": 11.408, "positions_angstrom": {"C": [[3.81, 2.28, 1.42], [8.78, 9.54, 7.16], [7.56, 6.38, 4.56], [9.94, 3.42, 8.9], [5.21, 1.65, 7.14], [10.42, 0.09, 8.37], [3.13, 3.66, 1.06], [7.99, 8.43, 6.81]], "N": [[10.62, 7.04, 0.13], [7.45, 1.58, 5.07], [8.62, 5.69, 7.36], [0.16, 2.79, 1.5], [9.95, 2.22, 6.2], [6.63, 3.95, 6.42], [6.88, 3.4, 9.39], [8.24, 7.7, 9.57], [9.01, 2.66, 0.21], [6.91, 1.84, 1.92], [10.59, 6.19, 9.19], [0.48, 0.81, 3.5], [9.4, 2.15, 3.12], [10.3, 5.95, 3.02], [1.74, 7.26, 9.91], [8.44, 5.28, 10.82], [11.14, 10.95, 7.18], [6.13, 6.19, 8.04], [1.43, 5.23, 2.35], [11.26, 4.75, 6.73], [8.78, 4.18, 4.77], [0.68, 4.66, 10.96], [8.01, 1.08, 8.27], [0.11, 3.55, 4.21], [7.98, 4.49, 2.11], [4.93, 2.81, 4.33]], "Si": [[11.29, 10.71, 2.82], [2.02, 1.03, 4.31], [4.83, 10.82, 2.99], [0.36, 5.22, 3.7], [5.41, 9.61, 10.19], [1.53, 8.72, 8.84], [5.83, 3.92, 10.84], [4.63, 11.21, 6.79], [7.54, 11.33, 4.43], [3.56, 4.31, 10.7], [0.79, 8.05, 6.62], [7.67, 7.04, 8.01], [1.93, 2.16, 6.34], [3.38, 0.6, 0.32], [3.25, 5.21, 2.28], [8.54, 8.52, 2.15], [8.61, 3.65, 10.22], [2.72, 10.63, 5.51], [6.06, 2.46, 5.65], [5.94, 4.42, 7.98], [8.89, 2.48, 4.81], [11.38, 3.23, 5.93], [0.99, 5.85, 5.95], [8.72, 5.31, 3.47], [3.82, 3.06, 7.42], [9.6, 1.8, 7.9], [9.36, 6.65, 10.35], [5.77, 6.37, 3.9], [9.38, 9.87, 4.12], [4.48, 6.8, 7.68], [1.27, 4.04, 1.1], [3.42, 6.69, 10.05], [6.42, 1.67, 8.68], [5.51, 0.48, 10.56], [3.28, 5.14, 6.36], [3.24, 9.81, 1.51], [2.45, 2.77, 9.26], [10.41, 9.59, 6.34], [7.86, 5.07, 5.9], [10.12, 5.07, 7.97], [2.3, 0.43, 9.58], [6.97, 0.08, 2.15], [5.63, 2.09, 0.79], [5.75, 9.93, 5.09], [0.38, 6.29, 10.43], [10.56, 7.31, 1.87], [6.32, 7.27, 1.75], [0.2, 10.75, 9.76], [3.64, 10.06, 8.67], [10.66, 2.01, 0.21], [7.83, 8.16, 5.04], [8.34, 2.79, 1.86], [10.58, 11.08, 0.53], [0.21, 3.27, 9.88], [1.36, 0.08, 7.13], [1.25, 8.81, 2.66], [4.55, 7.85, 5.39], [8.64, 10.83, 8.44], [4.34, 4.51, 4.28], [4.54, 8.12, 0.36], [8.37, 10.26, 0.65], [4.01, 1.71, 3.25], [7.25, 5.31, 0.73], [7.7, 9.34, 9.98], [11.13, 2.31, 3.07], [2.32, 8.47, 4.83]]}}, "density": {"method": "It's an input.", "g_per_cm3": 2.59}, "pressure": {"method": "The static pressure at that density, in r²SCAN+rVV10 by our DFT code.", "known_error": "It was within 1.5 GPa of VASP's in 19 films. It depends on the quench, and isn't a prediction of a deposited film's stress.", "gpa": -3.6}, "thermal_conductivity": {"method": "Calculated by the harmonic theory of Allen and Feldman, in r²SCAN+rVV10 without spin, by our plane-wave PAW DFT code. That relaxed the cell's atoms again at its volume, to 0.003 eV/Å, and found its force constants by perturbation theory, at 500 eV and the k-point (¼, ¼, ¼). They were interpolated to 4×4×4 wavevectors. The long-ranged forces of the Born charges are left out in this cell, where the filled and empty levels at that k-point, which may be a defect's, lie within 0.5 eV, and the levels there are smeared by 0.05 eV. A mode's diffusivity sums its couplings to the others by the heat flux, and we gave that sum's delta function a Gaussian's standard deviation of 1.3 meV, which is four spacings of the lower half of the modes. The modes have Bose–Einstein statistics, and the structure is frozen at every temperature. Anharmonicity, the long free paths of sound waves, any electrons' heat and a film's interfaces are left out.", "known_error": "It failed its check, and can read far too low. For 17 films of silicon nitride, silicon and carbon at room temperature, it gave a median 0.7 of the measured value, and 0.4 to 1.0 for eight in ten. It told them apart no better than one constant does. Hydrogenated silicon came out at a third of the measured value, and a bulk diamond-like carbon at under a tenth. Three carbon films read 0.8 to 1.5 at room temperature, and 0.4 to 0.9 at 100 K.", "cautions": ["Some of these results are doubtful; see the notes after them."], "at_300_k_w_per_m_k": 0.918, "along_x_y_and_z_at_300_k_w_per_m_k": [0.942, 0.836, 0.977], "by_temperature_w_per_m_k": {"100 K": 0.456, "150 K": 0.656, "200 K": 0.784, "250 K": 0.865, "300 K": 0.918, "400 K": 0.981, "500 K": 1.01, "600 K": 1.03}, "notes_on_the_results": {"cautions": ["In this cell, halving or doubling the Gaussian changes the value at 100 K by 19%."]}}, "run_times": ["r²SCAN+rVV10 relaxation, perturbation theory and Allen–Feldman sums in our DFT code (100 atoms): 631 s on 16 vCPUs (AMD EPYC)."]}